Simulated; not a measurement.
{"formula": "LaAg(SO4)2", "space_group": "P-3m1", "property": "refractive index and optical absorption", "method": {"name": "r²SCAN by independent particles, moved to HSE06's gap, without excitons, local fields, phonons or spin–orbit coupling", "program": "dft", "known_error": "In our tests on 54 crystals with direct gaps over 1.2 eV, it missed the refractive index measured below the gap by 3% on average, while Abbe numbers were about a quarter too high, and absorption near the edge was often only half the measured."}, "notes": ["r²SCAN misplaces the f levels of La, so the transitions from or to them are unreliable.", "The remaining notes are on the crystal's structure and ground state.", "r²SCAN puts Cu's and Ag's filled d levels too high, so such a compound's gap is typically 0.8 to 1.5 eV too narrow, and can close."], "caution": "Some of these results are doubtful; see the notes after them.", "values": {"refractive_index_at_long_wavelengths": 1.65, "electronic_permittivity": 2.71, "refractive_index_at_589_nm": 1.66, "refractive_index_at_589_nm_by_polarisation": {"across c": 1.66, "along c": 1.67}, "birefringence_at_long_wavelengths": 0.015, "birefringence_at_589_nm": 0.015, "abbe_number": 65, "onset_of_direct_absorption_at_1_per_μm_eV": 5.77, "onset_above_band_gap_eV": 0.15, "onset_of_direct_absorption_at_10_per_μm_eV": 7.19, "direct_absorption_at_589_nm_per_μm": 0, "efficiency_of_an_ideal_solar_cell_0.5_μm_thick_by_direct_absorption_percent": 0.0}, "structure": {"cell": {"a": 5.2, "c": 7.7}, "sites": [["Ag", "1a", 0, 0, 0], ["La", "1b", 0, 0, 0.5], ["S", "2d", "1/3", "2/3", 0.3055], ["O", "2d", "1/3", "2/3", 0.4998], ["O", "6i", 0.1777, 0.8223, 0.2456]], "relaxed_in": "r²SCAN", "starting_structure": "a calculated one from the Alexandria database"}, "ground_state": {"method": "r²SCAN", "program": "dft", "energy_above_hull_meV_per_atom": 45, "magnetic_order": "none"}, "notes_on_the_results": {"notes": ["Every transition is moved up by 1.77 eV, which makes the least direct gap 5.73 eV, as in HSE06. The band gap in HSE06 is 5.61 eV, and without phonons nothing is absorbed between the two.", "The transition across r²SCAN's least direct gap, at M, is forbidden or nearly so: its Kane energy 2|p|²/m is under 0.01 eV. The first transition at that point whose mean Kane energy is 1 eV or more lies 2.96 eV higher.", "Some polarisation reaches 1 per μm at 5.76 eV, and at 5.85 eV all of them do, a spread of 0.08 eV. By axis, it is first reached at 5.76 eV across c and 5.85 eV along c.", "Up to 13 eV, the mean ε₂, smoothed by 0.1 eV, has 5 peaks, of which the lowest in energy and the most prominent are 0.18 at 6.0 eV, 1.2 at 7.8 eV, 2.2 at 9.5 eV and 3.0 at 11.5 eV.", "Spin–orbit coupling, which is left out, narrows the least direct gap by 0.10 eV, and may move the onsets by as much.", "The onsets share the error of HSE06's gap. In our tests on crystals other than halides to which it gave 4 to 6 eV, HSE06 missed 14 measured band gaps by 0.4 eV on average, nearly always too narrow, and 28 edges of absorption by as much, either way.", "The remaining notes are on the crystal's structure and ground state.", "The crystal lies 45 meV per atom above another structure of this formula, one built by analogy with a form of NaLaS₂O₈, in space group P-1."]}, "run_times": {"this_property": ["HSE06 single point with band energies (12 atoms, 36 k-points, bands at 3 k-points): 16 s on 16 vCPUs (Intel Xeon).", "r²SCAN single point with independent-particle optics (12 atoms, 108 k-points, 96 bands, k·p interpolation between the k-points): 74 s on 4 vCPUs (Intel Xeon).", "r²SCAN single point with independent-particle optics (12 atoms, 108 k-points, 1 k-point for the optics, 34 empty bands): 18 s on 4 vCPUs (Intel Xeon).", "Together these used 10 vCPU-minutes."]}}